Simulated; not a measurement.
{"material": "amorphous Al₂Si₂O₇ on Si", "family": "amorphous insulators on silicon, germanium and other cubic channels", "design": {"channel": "Si", "host": "Si", "guest": "Al", "share": 0.5, "nitrogen": 0}, "what": "one periodic stack of amorphous Al₂Si₂O₇ and Si(001), with two interfaces", "formula": "Al24O100Si112", "method": "A stack is periodic, with two abrupt interfaces on Si(001), and has no native oxide, interlayer, hydrogen or fixed charge. The insulator has just enough extra anions to take the electrons of the faces' cut bonds. The insulator was melted and quenched between the faces by the learned potential PET-MAD, with every mass set to 25 u, under restraints that keep the channel whole, its back bonds free of anions, the anions apart and the film unpolarised. Then r²SCAN relaxed it for up to about eight steps at one k-point, with the channel's inner planes held, and lined up the two sides by the potentials at their atoms. The insulator's edges are medians over 6 cells of the glass alone, which PET-MAD quenched and r²SCAN relaxed. They are from PBE0 with 1/ε∞ of exact exchange, in one snapshot of PET-MAD's zero-point and 300 K vibrations. The channel's edges are HSE06's at r²SCAN's lattice, with the valence edge raised as spin–orbit coupling raises r²SCAN's. The code is our DFT code, but for the channel's lattice and spin–orbit shift and the glass's ε∞, which are VASP's.", "check_against_measurements": {"summary": "This method failed its check, against internal photoemission from one group on 12 channels and photoemission from seven groups on silicon. Between channels, a change in the insulator's conduction edge over the channel's valence edge was 0.68 eV off (root mean square), where 0.5 was allowed and predicting no change gives 0.70. A change of insulator was 0.69 eV off for electrons, against 0.64, and 0.87 for holes, against 0.92. Without silica, both were about twice as far off as predicting no change. Against internal photoemission, the conduction edges of insulators other than silica lay 0.5 eV too low on silicon, on average, and 0.5 eV too high on germanium. Barriers for holes were 0.7 eV too high on average, and Al₂O₃'s and HfO₂'s on silicon 0.9 to 2.3 eV too high. Nine of the alloy channels weren't compared, SiGe among them. The channel's gap, which the barrier for electrons subtracts, is unchecked, as are the density, the permittivity and the bonds.", "properties": {}}, "caveats": ["The potential feels no long-range field, and it sets where the ions near the interface end up, and so the interface's dipole. Melting eight pairs again in r²SCAN moved their mean barriers by up to 0.7 eV, and the standard errors leave that out.", "A stack has a gap if r²SCAN gives it over 0.3 eV at its one k-point. The others are averaged in, and the mean is unsound if they are the majority.", "By our own rule, a cell is partly crystallised if its cations' strongest Bragg peak is over half a perfect crystal's. Glassy ones have 0.15 to 0.4 of it, and some lie between.", "The hybrid's gaps of these glasses can miss those of real films by about 2 eV either way. Silica's is 9.9 eV against a measured 8.9 (Afanas'ev and Stesmans, 2000)."], "against_photoemission": "This very pair wasn't compared. In the check's Al₂O₃ on Si, the insulator's conduction edge over the channel's valence edge is 1.37 eV below the median of 4 series of measurements (whose values span 0.6 eV), and the barrier for holes is 1.87 eV above the median of 6 series of measurements (whose values span 1.0 eV). In the check's Al₂Hf₂O₇ on Si, the insulator's conduction edge over the channel's valence edge is 0.76 eV below one group's measured value, and the barrier for holes is 1.77 eV above one group's measured value. In the check's AlLaO₃ on Si, the insulator's conduction edge over the channel's valence edge is within 0.1 eV of one group's measured value, and the barrier for holes is 0.36 eV above what follows from that group's gap of the insulator. In the check's Si₀.₆Hf₀.₄O₂ on Si, the insulator's conduction edge over the channel's valence edge is 0.28 eV above one group's measured value, and the barrier for holes is 1.22 eV above one group's measured value. In the check's SiO₂ on Si, the insulator's conduction edge over the channel's valence edge is 0.11 eV below the median of 3 series of measurements (whose values span 0.2 eV), and the barrier for holes is 1.13 eV above the median of 5 series of measurements (whose values span 0.5 eV). This design may miss by another amount.", "this_stack": {"electron_barrier_ev": 3.763, "hole_barrier_ev": 3.675, "r2scan_gap_at_one_k_point_ev": 0.529}, "mean_of_all_stacks": {"electron_barrier_ev": 2.239, "hole_barrier_ev": 5.199, "percent_with_a_gap": 80.0}, "partly_crystallised": false, "strongest_bragg_peak_of_the_cations": 0.197, "mean_atom_of_the_channel_faces": {"bonds_to_insulator_anions": 1.875, "bonds_to_insulator_cations": 0.062, "bonds_along_the_face": 0.125, "share_with_under_four_bonds": 0.062}, "largest_force_left_ev_angstrom": 0.085, "quench_ps": 13.8, "structure_from_learned_potential": {"lattice_angstrom": [[10.88, 0.0, 0.0], [0.0, 10.88, 0.0], [0.0, 0.0, 32.585]], "sites_fractional": [["Si", 0.9394, 0.95, 0.4115], ["Si", 0.3001, 0.2955, 0.433], ["Si", 0.0187, 0.5148, 0.4165], ["Si", 0.2001, 0.7458, 0.417], ["Si", 0.5233, 0.0018, 0.4185], ["Si", 0.7158, 0.2252, 0.4234], ["Si", 0.4778, 0.5203, 0.4175], ["Si", 0.7754, 0.7938, 0.4153], ["Si", 0.1359, 0.3719, 0.3776], ["Si", 0.3728, 0.1283, 0.3824], ["Si", 0.1047, 0.8782, 0.3709], ["Si", 0.3607, 0.6443, 0.3753], ["Si", 0.6154, 0.3796, 0.3806], ["Si", 0.8646, 0.1293, 0.3782], ["Si", 0.6294, 0.8806, 0.3705], ["Si", 0.8686, 0.625, 0.3779], ["Si", 0.0018, 0.25, 0.3367], ["Si", 0.2493, 0.0046, 0.3361], ["Si", 0.9917, 0.7416, 0.3321], ["Si", 0.249, 0.5021, 0.3342], ["Si", 0.4967, 0.2494, 0.3365], ["Si", 0.7539, 0.0063, 0.3318], ["Si", 0.4987, 0.7526, 0.3335], ["Si", 0.7455, 0.4967, 0.3363], ["Si", 0.125, 0.125, 0.2922], ["Si", 0.375, 0.375, 0.2922], ["Si", 0.125, 0.625, 0.2922], ["Si", 0.375, 0.875, 0.2922], ["Si", 0.625, 0.125, 0.2922], ["Si", 0.875, 0.375, 0.2922], ["Si", 0.625, 0.625, 0.2922], ["Si", 0.875, 0.875, 0.2922], ["Si", 0.0, 0.0, 0.2504], ["Si", 0.25, 0.25, 0.2504], ["Si", 0.0, 0.5, 0.2504], ["Si", 0.25, 0.75, 0.2504], ["Si", 0.5, 0.0, 0.2504], ["Si", 0.75, 0.25, 0.2504], ["Si", 0.5, 0.5, 0.2504], ["Si", 0.75, 0.75, 0.2504], ["Si", 0.125, 0.375, 0.2087], ["Si", 0.375, 0.125, 0.2087], ["Si", 0.125, 0.875, 0.2087], ["Si", 0.375, 0.625, 0.2087], ["Si", 0.625, 0.375, 0.2087], ["Si", 0.875, 0.125, 0.2087], ["Si", 0.625, 0.875, 0.2087], ["Si", 0.875, 0.625, 0.2087], ["Si", 0.0, 0.25, 0.1669], ["Si", 0.25, 0.0, 0.1669], ["Si", 0.0, 0.75, 0.1669], ["Si", 0.25, 0.5, 0.1669], ["Si", 0.5, 0.25, 0.1669], ["Si", 0.75, 0.0, 0.1669], ["Si", 0.5, 0.75, 0.1669], ["Si", 0.75, 0.5, 0.1669], ["Si", 0.125, 0.125, 0.1252], ["Si", 0.375, 0.375, 0.1252], ["Si", 0.125, 0.625, 0.1252], ["Si", 0.375, 0.875, 0.1252], ["Si", 0.625, 0.125, 0.1252], ["Si", 0.875, 0.375, 0.1252], ["Si", 0.625, 0.625, 0.1252], ["Si", 0.875, 0.875, 0.1252], ["Si", 0.0026, 0.0037, 0.0823], ["Si", 0.2528, 0.2463, 0.0834], ["Si", 0.0024, 0.5017, 0.0856], ["Si", 0.2437, 0.7551, 0.0844], ["Si", 0.5058, 0.0012, 0.0823], ["Si", 0.7486, 0.2507, 0.0806], ["Si", 0.5066, 0.4955, 0.0831], ["Si", 0.7528, 0.7483, 0.0841], ["Si", 0.1199, 0.3727, 0.0447], ["Si", 0.3853, 0.1322, 0.0403], ["Si", 0.1293, 0.8821, 0.0396], ["Si", 0.3771, 0.6313, 0.0472], ["Si", 0.6342, 0.385, 0.036], ["Si", 0.8817, 0.1286, 0.0389], ["Si", 0.6396, 0.8773, 0.0412], ["Si", 0.8894, 0.6325, 0.0443], ["Si", 0.9794, 0.2836, 0.9983], ["Si", 0.2832, 0.9838, 0.0011], ["Si", 0.9942, 0.766, 0.9984], ["Si", 0.2725, 0.4811, 0.0117], ["Si", 0.4806, 0.2819, 0.9973], ["Si", 0.7898, 0.9741, 0.9983], ["Si", 0.4852, 0.7703, 0.0072], ["Si", 0.7873, 0.5055, 0.9993], ["Si", 0.2739, 0.664, 0.7101], ["O", 0.4184, 0.4139, 0.7999], ["O", 0.512, 0.7056, 0.9624], ["Si", 0.8333, 0.4019, 0.8082], ["Si", 0.494, 0.7604, 0.6504], ["Al", 0.0608, 0.1868, 0.5587], ["O", 0.5104, 0.2979, 0.8731], ["Si", 0.5847, 0.7408, 0.8439], ["Al", 0.4029, 0.2278, 0.9063], ["O", 0.6222, 0.5849, 0.5617], ["O", 0.0821, 0.0598, 0.748], ["Al", 0.6988, 0.2251, 0.7301], ["O", 0.6983, 0.3508, 0.8198], ["O", 0.5222, 0.8983, 0.6643], ["Si", 0.7618, 0.6432, 0.6473], ["O", 0.1809, 0.7172, 0.5544], ["Si", 0.6886, 0.468, 0.5811], ["O", 0.0341, 0.9596, 0.6707], ["Al", 0.0026, 0.0134, 0.8715], ["O", 0.3964, 0.0724, 0.8905], ["Si", 0.863, 0.7936, 0.8301], ["O", 0.2151, 0.1056, 0.6529], ["Al", 0.611, 0.9748, 0.6997], ["Si", 0.1083, 0.0252, 0.6322], ["O", 0.1775, 0.2943, 0.4695], ["Al", 0.8764, 0.8929, 0.6675], ["Al", 0.9414, 0.1232, 0.7768], ["O", 0.6181, 0.6773, 0.6505], ["O", 0.7958, 0.5633, 0.6888], ["O", 0.2515, 0.261, 0.7122], ["O", 0.7287, 0.0403, 0.9596], ["Si", 0.2743, 0.2414, 0.6637], ["O", 0.1875, 0.2842, 0.7919], ["O", 0.3418, 0.0853, 0.7651], ["O", 0.1383, 0.5127, 0.814], ["Al", 0.0899, 0.905, 0.7209], ["O", 0.7378, 0.1425, 0.5346], ["O", 0.7526, 0.367, 0.7128], ["Al", 0.4744, 0.6335, 0.5616], ["Si", 0.1261, 0.4777, 0.6515], ["O", 0.9626, 0.6895, 0.8158], ["O", 0.2678, 0.2863, 0.9208], ["O", 0.7573, 0.6043, 0.9631], ["O", 0.0728, 0.3113, 0.8781], ["O", 0.7397, 0.6913, 0.7473], ["O", 0.4947, 0.1993, 0.5556], ["Al", 0.0634, 0.3899, 0.4974], ["O", 0.4875, 0.7489, 0.522], ["O", 0.1996, 0.8202, 0.4608], ["Si", 0.0236, 0.5722, 0.8386], ["O", 0.3724, 0.4252, 0.435], ["O", 0.6338, 0.1424, 0.6089], ["O", 0.3444, 0.5452, 0.5652], ["O", 0.5278, 0.6145, 0.4509], ["Si", 0.2795, 0.9837, 0.9077], ["O", 0.2056, 0.3542, 0.6406], ["Si", 0.2533, 0.1777, 0.4955], ["Al", 0.6148, 0.328, 0.9146], ["O", 0.1874, 0.5658, 0.6868], ["Al", 0.5352, 0.0246, 0.8603], ["O", 0.7754, 0.28, 0.4637], ["Si", 0.8151, 0.815, 0.7441], ["Si", 0.486, 0.1009, 0.7699], ["O", 0.254, 0.0297, 0.955], ["O", 0.7344, 0.7312, 0.8459], ["O", 0.3407, 0.8522, 0.9051], ["O", 0.6599, 0.1293, 0.6858], ["O", 0.5779, 0.4672, 0.9323], ["O", 0.9351, 0.2932, 0.7956], ["Al", 0.4029, 0.7174, 0.9192], ["O", 0.4903, 0.8974, 0.4518], ["O", 0.3837, 0.8732, 0.9948], ["O", 0.9104, 0.4735, 0.8444], ["O", 0.0552, 0.2413, 0.958], ["O", 0.3922, 0.6955, 0.6805], ["O", 0.8209, 0.2631, 0.6413], ["Si", 0.7456, 0.1388, 0.6429], ["O", 0.6689, 0.0611, 0.8842], ["O", 0.9271, 0.8774, 0.8631], ["O", 0.2074, 0.0537, 0.4736], ["O", 0.9922, 0.9616, 0.4585], ["O", 0.587, 0.5166, 0.7398], ["O", 0.7518, 0.2573, 0.9214], ["Al", 0.0637, 0.2641, 0.8286], ["O", 0.132, 0.4846, 0.5316], ["O", 0.5844, 0.9669, 0.5541], ["O", 0.2104, 0.1904, 0.5418], ["O", 0.7523, 0.8978, 0.7071], ["Al", 0.8397, 0.4037, 0.6668], ["O", 0.3721, 0.3879, 0.9931], ["O", 0.8896, 0.8674, 0.9844], ["O", 0.5551, 0.2347, 0.7581], ["O", 0.0291, 0.1129, 0.6023], ["Si", 0.1884, 0.8627, 0.5614], ["O", 0.4121, 0.2379, 0.6471], ["O", 0.544, 0.6836, 0.8905], ["O", 0.1145, 0.4626, 0.943], ["O", 0.9761, 0.4555, 0.4591], ["Al", 0.5429, 0.3002, 0.8164], ["O", 0.1302, 0.5543, 0.6089], ["Al", 0.257, 0.4395, 0.7876], ["Si", 0.1265, 0.3232, 0.9232], ["Al", 0.5067, 0.2606, 0.6059], ["Al", 0.6239, 0.6131, 0.9343], ["O", 0.2062, 0.7925, 0.7222], ["Al", 0.4627, 0.8718, 0.5573], ["Si", 0.7324, 0.5378, 0.735], ["O", 0.0894, 0.9228, 0.5286], ["O", 0.8311, 0.8773, 0.7891], ["Si", 0.1225, 0.9345, 0.4806], ["O", 0.5888, 0.3938, 0.6075], ["O", 0.7657, 0.397, 0.5471], ["Si", 0.6138, 0.1091, 0.558], ["O", 0.4552, 0.7607, 0.6005], ["O", 0.1518, 0.9045, 0.6072], ["O", 0.8516, 0.7558, 0.6413], ["O", 0.5548, 0.9904, 0.7484], ["O", 0.7864, 0.5215, 0.6175], ["Al", 0.4755, 0.5532, 0.7741], ["O", 0.9102, 0.0842, 0.9072], ["O", 0.9511, 0.8207, 0.7227], ["Si", 0.1983, 0.5713, 0.565], ["O", 0.8153, 0.012, 0.6383], ["O", 0.2799, 0.6233, 0.9298], ["O", 0.0632, 0.6951, 0.9607], ["O", 0.7157, 0.7762, 0.4601], ["O", 0.317, 0.9247, 0.55], ["O", 0.5339, 0.8777, 0.8426], ["O", 0.507, 0.2372, 0.9497], ["O", 0.8265, 0.4977, 0.7713], ["O", 0.6209, 0.1105, 0.4327], ["O", 0.9943, 0.4359, 0.6662], ["O", 0.5197, 0.6565, 0.8107], ["O", 0.1177, 0.6248, 0.4266], ["O", 0.8069, 0.1279, 0.7518], ["O", 0.3212, 0.5765, 0.7518], ["Si", 0.1333, 0.6043, 0.9278], ["Al", 0.5578, 0.7601, 0.473], ["Si", 0.7696, 0.1104, 0.9161], ["O", 0.0725, 0.6193, 0.8833], ["Al", 0.8035, 0.2755, 0.5165], ["O", 0.0134, 0.1053, 0.8258], ["O", 0.9736, 0.2703, 0.5234], ["O", 0.1578, 0.0042, 0.883], ["Al", 0.2136, 0.1668, 0.7528], ["O", 0.8821, 0.3935, 0.9872], ["O", 0.5129, 0.1281, 0.8192], ["O", 0.3763, 0.2141, 0.4704]]}, "structure_after_r2scan": {"lattice_angstrom": [[10.88, 0.0, 0.0], [0.0, 10.88, 0.0], [0.0, 0.0, 32.585]], "sites_fractional": [["Si", 0.9453, 0.9482, 0.4122], ["Si", 0.3131, 0.2836, 0.4364], ["Si", 0.0224, 0.5123, 0.4172], ["Si", 0.2044, 0.7404, 0.4151], ["Si", 0.5279, 0.9978, 0.4199], ["Si", 0.7183, 0.2229, 0.4231], ["Si", 0.4787, 0.515, 0.4168], ["Si", 0.7804, 0.7939, 0.4172], ["Si", 0.1277, 0.3748, 0.3733], ["Si", 0.3726, 0.127, 0.3817], ["Si", 0.1055, 0.8747, 0.3708], ["Si", 0.3635, 0.6415, 0.3751], ["Si", 0.6174, 0.3773, 0.3814], ["Si", 0.8664, 0.1252, 0.3794], ["Si", 0.6323, 0.876, 0.3706], ["Si", 0.8689, 0.6237, 0.378], ["Si", 0.9982, 0.245, 0.3358], ["Si", 0.2477, 0.0031, 0.3362], ["Si", 0.9914, 0.7403, 0.332], ["Si", 0.2517, 0.5027, 0.3336], ["Si", 0.4977, 0.2501, 0.3368], ["Si", 0.7539, 0.0055, 0.3323], ["Si", 0.4989, 0.7517, 0.3333], ["Si", 0.7456, 0.4952, 0.3365], ["Si", 0.125, 0.125, 0.2922], ["Si", 0.375, 0.375, 0.2922], ["Si", 0.125, 0.625, 0.2922], ["Si", 0.375, 0.875, 0.2922], ["Si", 0.625, 0.125, 0.2922], ["Si", 0.875, 0.375, 0.2922], ["Si", 0.625, 0.625, 0.2922], ["Si", 0.875, 0.875, 0.2922], ["Si", 0.0, 0.0, 0.2504], ["Si", 0.25, 0.25, 0.2504], ["Si", 0.0, 0.5, 0.2504], ["Si", 0.25, 0.75, 0.2504], ["Si", 0.5, 0.0, 0.2504], ["Si", 0.75, 0.25, 0.2504], ["Si", 0.5, 0.5, 0.2504], ["Si", 0.75, 0.75, 0.2504], ["Si", 0.125, 0.375, 0.2087], ["Si", 0.375, 0.125, 0.2087], ["Si", 0.125, 0.875, 0.2087], ["Si", 0.375, 0.625, 0.2087], ["Si", 0.625, 0.375, 0.2087], ["Si", 0.875, 0.125, 0.2087], ["Si", 0.625, 0.875, 0.2087], ["Si", 0.875, 0.625, 0.2087], ["Si", 0.0, 0.25, 0.1669], ["Si", 0.25, 0.0, 0.1669], ["Si", 0.0, 0.75, 0.1669], ["Si", 0.25, 0.5, 0.1669], ["Si", 0.5, 0.25, 0.1669], ["Si", 0.75, 0.0, 0.1669], ["Si", 0.5, 0.75, 0.1669], ["Si", 0.75, 0.5, 0.1669], ["Si", 0.125, 0.125, 0.1252], ["Si", 0.375, 0.375, 0.1252], ["Si", 0.125, 0.625, 0.1252], ["Si", 0.375, 0.875, 0.1252], ["Si", 0.625, 0.125, 0.1252], ["Si", 0.875, 0.375, 0.1252], ["Si", 0.625, 0.625, 0.1252], ["Si", 0.875, 0.875, 0.1252], ["Si", 0.0034, 0.0011, 0.0821], ["Si", 0.2523, 0.2464, 0.083], ["Si", 0.0036, 0.4999, 0.0853], ["Si", 0.2443, 0.7535, 0.0848], ["Si", 0.5064, 0.999, 0.082], ["Si", 0.7492, 0.2485, 0.0808], ["Si", 0.5071, 0.493, 0.0834], ["Si", 0.7536, 0.7464, 0.0841], ["Si", 0.1169, 0.3694, 0.0429], ["Si", 0.3815, 0.1277, 0.0401], ["Si", 0.1274, 0.8748, 0.0393], ["Si", 0.3771, 0.629, 0.0479], ["Si", 0.6317, 0.3797, 0.0361], ["Si", 0.8791, 0.1236, 0.0388], ["Si", 0.6389, 0.8723, 0.0405], ["Si", 0.8863, 0.6268, 0.0441], ["Si", 0.9735, 0.2773, 0.9975], ["Si", 0.2809, 0.9763, 0.0015], ["Si", 0.9921, 0.7567, 0.9982], ["Si", 0.2764, 0.4758, 0.013], ["Si", 0.4778, 0.276, 0.9972], ["Si", 0.7897, 0.9669, 0.9979], ["Si", 0.4842, 0.7643, 0.0067], ["Si", 0.7827, 0.4993, 0.9995], ["Si", 0.2653, 0.6372, 0.7084], ["O", 0.4092, 0.3942, 0.7994], ["O", 0.505, 0.6932, 0.9624], ["Si", 0.8255, 0.3801, 0.8094], ["Si", 0.488, 0.7362, 0.6506], ["Al", 0.0654, 0.1813, 0.5607], ["O", 0.4993, 0.2817, 0.873], ["Si", 0.5732, 0.7238, 0.8431], ["Al", 0.3946, 0.2123, 0.9074], ["O", 0.6264, 0.566, 0.561], ["O", 0.0756, 0.0368, 0.7452], ["Al", 0.6922, 0.2062, 0.7279], ["O", 0.6891, 0.334, 0.8219], ["O", 0.5134, 0.8749, 0.6642], ["Si", 0.7547, 0.621, 0.6486], ["O", 0.1904, 0.6959, 0.5523], ["Si", 0.6843, 0.4452, 0.5808], ["O", 0.0263, 0.9358, 0.6683], ["Al", 0.9956, 0.9924, 0.8692], ["O", 0.3872, 0.0566, 0.8908], ["Si", 0.854, 0.7744, 0.8288], ["O", 0.2097, 0.077, 0.6495], ["Al", 0.6025, 0.9536, 0.6992], ["Si", 0.1006, 0.9984, 0.6295], ["O", 0.1851, 0.2789, 0.4688], ["Al", 0.8681, 0.8691, 0.6668], ["Al", 0.9356, 0.0992, 0.7747], ["O", 0.6107, 0.6514, 0.6531], ["O", 0.7969, 0.5474, 0.6902], ["O", 0.2426, 0.2361, 0.7078], ["O", 0.7283, 0.0281, 0.9584], ["Si", 0.2651, 0.2147, 0.6595], ["O", 0.1767, 0.2657, 0.7884], ["O", 0.3355, 0.0707, 0.7637], ["O", 0.1304, 0.4942, 0.8131], ["Al", 0.0822, 0.8818, 0.7183], ["O", 0.7379, 0.1221, 0.5324], ["O", 0.7418, 0.3501, 0.7106], ["Al", 0.4776, 0.613, 0.5603], ["Si", 0.1216, 0.4525, 0.6484], ["O", 0.9516, 0.6687, 0.8144], ["O", 0.2606, 0.2703, 0.9236], ["O", 0.7499, 0.5973, 0.9634], ["O", 0.0742, 0.2874, 0.876], ["O", 0.7363, 0.6684, 0.7495], ["O", 0.4922, 0.1705, 0.5525], ["Al", 0.0664, 0.3725, 0.496], ["O", 0.4879, 0.7321, 0.522], ["O", 0.2127, 0.8146, 0.4588], ["Si", 0.016, 0.5539, 0.8378], ["O", 0.3716, 0.4188, 0.4338], ["O", 0.6309, 0.1226, 0.6067], ["O", 0.35, 0.5214, 0.5637], ["O", 0.5296, 0.6083, 0.4505], ["Si", 0.2708, 0.9681, 0.9083], ["O", 0.1908, 0.3233, 0.6356], ["Si", 0.2656, 0.1696, 0.4988], ["Al", 0.6084, 0.3142, 0.9128], ["O", 0.1851, 0.5334, 0.6852], ["Al", 0.5237, 0.0078, 0.8599], ["O", 0.7781, 0.2733, 0.4643], ["Si", 0.8073, 0.7934, 0.7434], ["Si", 0.4797, 0.0844, 0.7691], ["O", 0.2462, 0.0174, 0.9553], ["O", 0.7232, 0.7159, 0.8443], ["O", 0.3301, 0.8356, 0.907], ["O", 0.6498, 0.1079, 0.6844], ["O", 0.5775, 0.4538, 0.9314], ["O", 0.9235, 0.2683, 0.7974], ["Al", 0.3938, 0.7003, 0.9193], ["O", 0.4954, 0.8944, 0.4533], ["O", 0.3853, 0.8697, 0.9947], ["O", 0.9035, 0.4545, 0.8449], ["O", 0.042, 0.2276, 0.9567], ["O", 0.3839, 0.671, 0.6793], ["O", 0.8154, 0.2399, 0.6416], ["Si", 0.7387, 0.1166, 0.6422], ["O", 0.6566, 0.0446, 0.8841], ["O", 0.9196, 0.8558, 0.8622], ["O", 0.2279, 0.0423, 0.4779], ["O", 0.0094, 0.9645, 0.4576], ["O", 0.5811, 0.4984, 0.7402], ["O", 0.7448, 0.2425, 0.9194], ["Al", 0.0583, 0.2397, 0.8269], ["O", 0.1371, 0.4647, 0.5302], ["O", 0.5895, 0.9422, 0.5536], ["O", 0.2156, 0.1876, 0.5441], ["O", 0.7409, 0.8718, 0.7062], ["Al", 0.8326, 0.3844, 0.6651], ["O", 0.3729, 0.3857, 0.9917], ["O", 0.8904, 0.861, 0.9841], ["O", 0.5516, 0.2163, 0.7576], ["O", 0.0246, 0.0875, 0.5989], ["Si", 0.1909, 0.8407, 0.5605], ["O", 0.4026, 0.2135, 0.6426], ["O", 0.5344, 0.6685, 0.8902], ["O", 0.1004, 0.4465, 0.94], ["O", 0.9822, 0.4452, 0.4585], ["Al", 0.5342, 0.283, 0.8166], ["O", 0.135, 0.5346, 0.6072], ["Al", 0.2478, 0.4205, 0.7864], ["Si", 0.1187, 0.3063, 0.922], ["Al", 0.5001, 0.2353, 0.6024], ["Al", 0.6171, 0.6013, 0.934], ["O", 0.1946, 0.7651, 0.7196], ["Al", 0.4645, 0.8515, 0.5585], ["Si", 0.7273, 0.515, 0.735], ["O", 0.0965, 0.9006, 0.5267], ["O", 0.8262, 0.8603, 0.7878], ["Si", 0.1362, 0.9262, 0.4802], ["O", 0.5773, 0.3711, 0.6035], ["O", 0.7698, 0.374, 0.5492], ["Si", 0.6151, 0.0855, 0.5561], ["O", 0.4566, 0.7365, 0.6002], ["O", 0.1427, 0.8752, 0.6058], ["O", 0.842, 0.7336, 0.6395], ["O", 0.548, 0.9722, 0.7482], ["O", 0.7739, 0.4943, 0.6201], ["Al", 0.4671, 0.5329, 0.7737], ["O", 0.9009, 0.0697, 0.9024], ["O", 0.9413, 0.8011, 0.7205], ["Si", 0.2044, 0.5503, 0.5635], ["O", 0.807, 0.9892, 0.6381], ["O", 0.2714, 0.6054, 0.9311], ["O", 0.0552, 0.6811, 0.9602], ["O", 0.7173, 0.7721, 0.4611], ["O", 0.3197, 0.9086, 0.5535], ["O", 0.5211, 0.8607, 0.8421], ["O", 0.5017, 0.2261, 0.95], ["O", 0.8206, 0.47, 0.7709], ["O", 0.6215, 0.1088, 0.433], ["O", 0.9871, 0.4173, 0.6622], ["O", 0.5073, 0.6378, 0.8105], ["O", 0.1219, 0.6201, 0.4267], ["O", 0.8037, 0.1106, 0.7484], ["O", 0.3125, 0.5539, 0.7508], ["Si", 0.1237, 0.5887, 0.9269], ["Al", 0.559, 0.7524, 0.4735], ["Si", 0.7622, 0.0959, 0.9139], ["O", 0.067, 0.6061, 0.8818], ["Al", 0.8061, 0.2567, 0.5167], ["O", 0.0121, 0.0795, 0.8227], ["O", 0.9776, 0.2549, 0.523], ["O", 0.149, 0.9857, 0.8833], ["Al", 0.2056, 0.1468, 0.7497], ["O", 0.8759, 0.3868, 0.9864], ["O", 0.503, 0.1113, 0.8187], ["O", 0.3889, 0.2124, 0.4746]]}, "definitions": "The barrier for holes is the channel's valence edge less the insulator's, and that for electrons is the insulator's conduction edge less the channel's. By our own rule, the glass's valence edge passes over one filled level for every 20 anions, which in oxides usually puts it 0.2 to 0.7 eV under the highest, and with nitrogen can put it further. Its conduction edge passes over up to as many empty levels that are spread over fewer than ten atoms.", "run_times": ["r²SCAN and HSE06 on the channel's crystal in our DFT code (8 atoms): 26 s on 16 vCPUs (Intel Xeon).", "melt, quench and vibrations of the glass with PET-MAD, 6 runs (121 atoms): 1,973 to 2,787 s each on 4 vCPUs (AMD EPYC).", "r²SCAN relaxation of the glass in our DFT code, 6 runs (121 atoms): 88 to 274 s each on 16 vCPUs (AMD EPYC).", "levels of the glass in our DFT code, once with HSE06 and twice with dielectric-dependent PBE0, 6 runs (121 atoms): 221 to 248 s each on 16 vCPUs (AMD EPYC).", "melt and quench of the insulator on the channel with PET-MAD, 10 runs (236 atoms): 491 to 3,204 s each on 16 vCPUs (AMD EPYC, Intel Xeon).", "r²SCAN relaxation of the stack in our DFT code, 10 runs (236 atoms): 77 to 493 s each on 16 vCPUs (AMD EPYC, Intel Xeon)."]}